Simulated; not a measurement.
{"formula": "CsYMgI6", "space_group": "P312", "property": "orbital make-up of the electronic states", "method": {"name": "r²SCAN+rVV10, with Löwdin's projections of the states", "program": "our DFT code", "known_error": "In our tests on 61 crystals, our DFT code and VASP agreed within 0.05 eV on a centre and 1 point on a share nine times in ten, but another choice of orbitals often changes a share by 10 to 60% of itself, and typically moves a centre by 0.1 eV, or by 0.3 for an early metal's d and 0.7 for a metal's p."}, "notes": ["Our DFT code projects the states on free atoms' orbitals, made orthogonal by Löwdin's method, and our own script averages over energy, so counts and shares are approximate.", "A shell's centre is the mean energy of the middle 80% of its filled states, over all its element's atoms, and its marks are the means around their 10% and 90% points. Its count includes its share of the bonds, so a formally empty shell has one too.", "Energies are from the valence-band top, and states are counted down to −17 eV. A shell may have gaps between its marks, so its centre is a mean and needn't be a level. Weight in a distant band can pull a mark far out, and the centre too.", "The shares of the highest filled and the lowest empty state are means over any states that are degenerate with them. Those within 0.3 eV can differ, since a flatter band nearby can outweigh that state.", "The rest of the states lies in shells that aren't named, such as most elements' outer s, or in no orbital, as between the atoms. Most metals' empty p shells aren't projected on, so their neighbours' counts and shares take in part of that weight.", "The empty d shell of Cs isn't projected on, so the other atoms' shares take in part of that weight.", "The d shell of Y is wide enough to take in part of the neighbours' states, so its weight in the filled states can be too high.", "These states are calculated without spin–orbit coupling, which would split Cs 5p and I 5p.", "The remaining notes are on the crystal's structure and ground state.", "The gap of a halide in r²SCAN+rVV10 is typically 25 to 35% too narrow, by our tests.", "With spin–orbit coupling a gap in r²SCAN+rVV10 is usually too narrow, so it needn't be nearer the real one than the gap without."], "structure": {"cell": {"a": 7.609, "c": 8.582}, "sites": [["Cs", "1a", 0, 0, 0], ["Y", "1d", "1/3", "2/3", 0.5], ["Mg", "1f", "2/3", "1/3", 0.5], ["I", "6l", 0.3681, 0.0097, 0.2999]], "relaxed_in": "r²SCAN+rVV10", "starting_structure": "a calculated one from the Alexandria database"}, "values": {"filled_shells": {"Cs 5p": {"electrons_per_atom": 6.0, "centre_eV": -7.22, "lower_mark_eV": -7.3, "upper_mark_eV": -7.2}, "Y 4d": {"electrons_per_atom": 1.7, "centre_eV": null, "lower_mark_eV": null, "upper_mark_eV": -0.7}, "I 5p": {"electrons_per_atom": 5.5, "centre_eV": -1.13, "lower_mark_eV": -2.4, "upper_mark_eV": -0.2}}, "shares_within_0.3_eV_of_the_valence_band_top_percent": {"I 5p": 98, "Y 4d": 1, "the rest": 1}, "shares_within_0.3_eV_of_the_conduction_band_bottom_percent": {"Y 4d": 74, "I 5p": 8, "the rest": 18}, "shares_of_the_highest_filled_state_percent": {"I 5p": 99, "the rest": 1}, "shares_of_the_lowest_empty_state_percent": {"Y 4d": 71, "I 5p": 5, "the rest": 24}}, "ground_state": {"method": "r²SCAN+rVV10", "program": "our DFT code", "energy_above_hull_meV_per_atom": 48, "magnetic_order": "none"}, "notes_on_the_results": {"notes": ["Part of Y 4d lies far down, among the s bands, which pull its lower mark down to −9.9 eV, and can pull its centre too, which comes out at −2.23 eV, so neither is given as a value.", "The highest energy at which Cs 5p holds most of the states is −7.16 eV, and the next band begins 4.05 eV above that."]}, "run_times": {"this_property": ["Our DFT code, r²SCAN+rVV10 single point with density of states (9 atoms, 48 k-points, 567-point k-mesh for the density of states): 53 s on 16 vCPUs (Intel Xeon)."]}}